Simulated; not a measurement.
{"formula": "Ba3CaTiWO9", "space_group": "P6_3mc", "property": "electronic permittivity and Born charges", "method": {"name": "HSE06 perturbation theory, with the ions held, on the structure from r²SCAN", "program": "dft", "known_error": "In our tests of HSE06 on 19 crystals without moments, the electronic permittivity was typically 2% from the measured one, and at worst 35% too low."}, "notes": ["The indices and the reflectance, at normal incidence, hold well below the gap and above the vibrations, and the polarisability is by Clausius and Mossotti's relation. A single permittivity is a mean over directions, and the single index and the reflectance follow from the mean electronic permittivity. The principal indices are listed lowest first, and the birefringence is their spread.", "Tensors have x along a and y in the plane of a and b, and a Born tensor is that of the atom at its site's listed position, with a row for each direction of the field. An element's sites are numbered in the structure's order.", "The values leave out spin–orbit coupling.", "The remaining notes are on the crystal's structure and ground state.", "In a wide-gap oxide of Ti, V, Nb, Ta, Mo or W, the gap in r²SCAN is typically 0 to 15% below the measured edge of absorption, by our tests."], "caution": "Some of these results are doubtful; see the notes after them.", "structure": {"cell": {"a": 5.927, "c": 14.751}, "sites": [["Ba", "2a", 0, 0, 0], ["Ba", "2b", "1/3", "2/3", 0.1365], ["Ba", "2b", "1/3", "2/3", 0.8444], ["Ca", "2a", 0, 0, 0.2436], ["Ti", "2b", "1/3", "2/3", 0.5977], ["W", "2b", "1/3", "2/3", 0.4038], ["O", "6c", 0.1749, 0.8251, 0.6527], ["O", "6c", 0.1781, 0.8219, 0.3379], ["O", "6c", 0.4817, 0.5183, 0.4902]], "relaxed_in": "r²SCAN", "starting_structure": "a calculated one from the Materials Project"}, "values": {"electronic_permittivity": 3.86, "refractive_index": 1.96, "principal_refractive_indices": [1.945, 1.973, 1.973], "birefringence": 0.028, "reflectance_below_the_gap": 0.106, "electronic_polarisability_Å3_per_formula_unit": 26.1, "electronic_permittivity_tensor": [[3.89, 0, 0], [0, 3.89, 0], [0, 0, 3.78]], "born_charges_e": [{"site": "Ba1", "mean": 2.7, "tensor": [[3.02, 0, 0], [0, 3.02, 0], [0, 0, 2.06]]}, {"site": "Ba2", "mean": 2.89, "tensor": [[2.95, 0, 0], [0, 2.95, 0], [0, 0, 2.78]]}, {"site": "Ba3", "mean": 2.79, "tensor": [[2.87, 0, 0], [0, 2.87, 0], [0, 0, 2.63]]}, {"site": "Ca", "mean": 3.1, "tensor": [[3.0, 0, 0], [0, 3.0, 0], [0, 0, 3.32]]}, {"site": "Ti", "mean": 3.98, "tensor": [[3.99, 0, 0], [0, 3.99, 0], [0, 0, 3.95]]}, {"site": "W", "mean": 6.35, "tensor": [[6.26, 0, 0], [0, 6.26, 0], [0, 0, 6.54]]}, {"site": "O1", "mean": -2.42, "tensor": [[-2.95, 0.72, 0.7], [0.72, -2.11, -0.4], [0.72, -0.41, -2.2]]}, {"site": "O2", "mean": -2.44, "tensor": [[-2.92, 0.72, -0.93], [0.72, -2.08, 0.54], [-1.06, 0.61, -2.31]]}, {"site": "O3", "mean": -2.42, "tensor": [[-2.66, 0.58, -0.44], [0.58, -1.99, 0.26], [-0.35, 0.2, -2.59]]}]}, "ground_state": {"method": "r²SCAN", "program": "dft", "energy_above_hull_meV_per_atom": 20, "magnetic_order": "none"}, "notes_on_the_results": {"notes": ["Those differ slightly, which adds to the error of any difference between the runs, and can by itself fail a check.", "The field's k-mesh was a little too coarse. So HSE06's response is corrected by two thirds of the change that r²SCAN shows from that mesh to a converged one, since HSE06's electronic permittivity changed by about that share in our tests. Uncorrected, the mean electronic permittivity is 3.84.", "The structure's stability wasn't tested in HSE06. In r²SCAN a vibration at Γ is imaginary, at 75i cm⁻¹."]}, "run_times": {"this_property": ["HSE06 single point (30 atoms, 9 k-points): 19 s on 16 vCPUs (Intel Xeon).", "HSE06 DFPT permittivity and Born charges with their ground state (30 atoms, 9 k-points): 6.2 min on 16 vCPUs (AMD EPYC).", "r²SCAN DFPT permittivity and Born charges with their ground state (30 atoms, 9 k-points): 79 s on 16 vCPUs (Intel Xeon).", "r²SCAN DFPT permittivity and Born charges with their ground state (30 atoms, 32 k-points, further k-points of its own for the field's response): 29 s on 16 vCPUs (AMD EPYC).", "Together these used 2.2 vCPU-hours."]}}